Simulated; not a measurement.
{"formula": "Ba4OCl6", "space_group": "P6_3mc", "property": "Raman spectrum", "method": {"name": "harmonic modes at Γ, from force constants by displacements in r²SCAN+rVV10, and Born charges and Raman tensors by perturbation theory in r²SCAN, with Placzek's formula for a powder's areas at 532 nm and 300 K, off resonance", "program": "The DFT code, with our own scripts for the modes, their symmetries and their areas", "known_error": "In our tests on 40 insulators, half of 110 measured Raman lines were met within 1.4%, and nine in ten within 7%; the line of largest area was the one that is measured strongest in 8 of 10 crystals (whose spectra we took from memory), and no efficiency was set against a measured one."}, "notes": ["Strongest means of largest area. Widths aren't calculated, and a narrow line may stand taller.", "Only a few kinds of bond are examined in naming a mode's motion, so it may also stretch others.", "Stability away from Γ wasn't calculated.", "The remaining notes are on the crystal's structure and ground state.", "The gap of a halide in r²SCAN+rVV10 is typically 25 to 35% too narrow, by our tests."], "caution": "Some of these results are doubtful; see the notes after them.", "values": {"lines_allowed_by_symmetry": 28, "strongest_line_cm-1": 190, "strongest_line_percent_of_area": 18, "strongest_line_efficiency_1e-9_per_cm_per_sr": 31, "total_efficiency_1e-9_per_cm_per_sr": 170, "lines": [{"frequency_cm-1": 46, "symmetry": "E2", "area_percent_of_strongest": null, "kinetic_energy_and_motion": "Ba 77%, Cl 23%"}, {"frequency_cm-1": 63, "symmetry": "E1", "area_percent_of_strongest": 5, "kinetic_energy_and_motion": "Ba 83%, Cl 17%"}, {"frequency_cm-1": 63, "symmetry": "E2", "area_percent_of_strongest": 2, "kinetic_energy_and_motion": "Ba 89%"}, {"frequency_cm-1": 71, "symmetry": "E2", "area_percent_of_strongest": 2, "kinetic_energy_and_motion": "Ba 77%, Cl 22%"}, {"frequency_cm-1": 80, "symmetry": "E1", "area_percent_of_strongest": 29, "kinetic_energy_and_motion": "Ba 76%, Cl 23%"}, {"frequency_cm-1": 98, "symmetry": "E2", "area_percent_of_strongest": 1, "kinetic_energy_and_motion": "Cl 86%"}, {"frequency_cm-1": 99, "symmetry": "E1", "area_percent_of_strongest": 28, "kinetic_energy_and_motion": "Cl 75%, Ba 24%"}, {"frequency_cm-1": 103, "symmetry": "E1", "area_percent_of_strongest": 13, "kinetic_energy_and_motion": "Ba 93%"}, {"frequency_cm-1": 106, "symmetry": "E2", "area_percent_of_strongest": "<1", "kinetic_energy_and_motion": "Ba 59%, Cl 41%"}, {"frequency_cm-1": 106, "symmetry": "A1", "area_percent_of_strongest": 13, "kinetic_energy_and_motion": "Cl 68%, Ba 32%"}, {"frequency_cm-1": 109, "symmetry": "A1", "area_percent_of_strongest": 15, "kinetic_energy_and_motion": "Ba 73%, Cl 25%"}, {"frequency_cm-1": 129, "symmetry": "E2", "area_percent_of_strongest": 52, "kinetic_energy_and_motion": "Cl 92%"}, {"frequency_cm-1": 129, "symmetry": "E1", "area_percent_of_strongest": 4, "kinetic_energy_and_motion": "Cl 83%, Ba 17%"}, {"frequency_cm-1": 136, "symmetry": "A1", "area_percent_of_strongest": 45, "kinetic_energy_and_motion": "Cl 94%"}, {"frequency_cm-1": 137, "symmetry": "A1", "area_percent_of_strongest": 26, "kinetic_energy_and_motion": "Cl 81%, Ba 19%"}, {"frequency_cm-1": 138, "symmetry": "E2", "area_percent_of_strongest": "<1", "kinetic_energy_and_motion": "Cl 80%, Ba 20%"}, {"frequency_cm-1": 142, "symmetry": "E1", "area_percent_of_strongest": 8, "kinetic_energy_and_motion": "Cl 77%, Ba 22%"}, {"frequency_cm-1": 144, "symmetry": "E2", "area_percent_of_strongest": "<1", "kinetic_energy_and_motion": "Cl 61%, Ba 39%"}, {"frequency_cm-1": 149, "symmetry": "E1", "area_percent_of_strongest": 7, "kinetic_energy_and_motion": "Cl 94%"}, {"frequency_cm-1": 155, "symmetry": "A1", "area_percent_of_strongest": 8, "kinetic_energy_and_motion": "Cl 91%"}, {"frequency_cm-1": 158, "symmetry": "A1", "area_percent_of_strongest": 27, "kinetic_energy_and_motion": "Ba 88%"}, {"frequency_cm-1": 160, "symmetry": "E1", "area_percent_of_strongest": 31, "kinetic_energy_and_motion": "Cl 98%"}, {"frequency_cm-1": 161, "symmetry": "E2", "area_percent_of_strongest": 2, "kinetic_energy_and_motion": "Cl 91%"}, {"frequency_cm-1": 190, "symmetry": "E2", "area_percent_of_strongest": 100, "kinetic_energy_and_motion": "Cl 91%"}, {"frequency_cm-1": 197, "symmetry": "E1", "area_percent_of_strongest": 14, "kinetic_energy_and_motion": "Cl 94%"}, {"frequency_cm-1": 313, "symmetry": "A1", "area_percent_of_strongest": 45, "kinetic_energy_and_motion": "O 95%; stretches Ba–O"}, {"frequency_cm-1": 339, "symmetry": "E1", "area_percent_of_strongest": 18, "kinetic_energy_and_motion": "O 92%; stretches Ba–O"}, {"frequency_cm-1": 341, "symmetry": "E2", "area_percent_of_strongest": 68, "kinetic_energy_and_motion": "O 94%; stretches Ba–O"}], "optical_modes_by_where_symmetry_allows_them": {"Raman": "11E2", "Raman and infrared": "7A1 + 10E1", "neither Raman nor infrared": "3A2 + 8B1 + 3B2"}, "mean_electronic_permittivity": 3.0}, "structure": {"cell": {"a": 9.968, "c": 7.487}, "sites": [["Ba", "2b", "1/3", "2/3", 0], ["Ba", "6c", 0.1955, 0.8045, 0.4349], ["O", "2b", "1/3", "2/3", 0.3333], ["Cl", "6c", 0.1448, 0.8552, 0.0325], ["Cl", "6c", 0.4716, 0.5284, 0.7199]], "relaxed_in": "r²SCAN+rVV10", "starting_structure": "a measured one from the Crystallography Open Database"}, "ground_state": {"method": "r²SCAN+rVV10", "program": "dft", "energy_above_hull_meV_per_atom": 0, "magnetic_order": "none"}, "notes_on_the_results": {"notes": ["Its lines under 50 cm⁻¹ aren't counted among the strongest, in the shares or in the efficiencies. They lie close to the laser's own line, and their areas go nearly as the inverse square of an unsure frequency. As calculated, and in percent of the strongest line above 50 cm⁻¹, the area is under 1 at 46 cm⁻¹.", "The line at 341 cm⁻¹ is 68% as strong as the strongest, so the calculation's error could make them change places.", "For the three strongest lines above 50 cm⁻¹, the sites with at least 15% of the kinetic energy are: Cl1 (87%) in the E2 line at 190 cm⁻¹; O (94%) in the E2 line at 341 cm⁻¹; Cl2 (55%) and Cl1 (38%) in the E2 line at 129 cm⁻¹. An element's sites are numbered in the structure's order.", "Polar modes are given at their transverse frequencies, with only the Raman area that is scattered within about 15 cm⁻¹ of those. Their longitudinal and oblique waves scatter at other frequencies, up to 374 cm⁻¹, and are left out of the lines, the total and the shares."]}, "run_times": {"this_property": ["r²SCAN+rVV10 finite-difference Γ-point phonons with their ground state (22 atoms, 3×3×3 k-mesh): 2.2 min on 16 vCPUs (AMD EPYC).", "r²SCAN DFPT permittivity and Born charges with their ground state (22 atoms, 3×3×3 k-mesh, further k-points of its own for the field's response): 21 s on 16 vCPUs (AMD EPYC).", "r²SCAN DFPT Raman tensors and χ⁽²⁾ with their ground state (22 atoms, 12 k-points, further k-points of its own for the field's response): 2.5 min on 16 vCPUs (Intel Xeon).", "Together these used 81 vCPU-minutes."]}}